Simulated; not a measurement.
{"formula": "Cs2CdNiF6", "space_group": "Fm-3m", "property": "band gap", "method": {"name": "HSE06, without phonons or spin–orbit coupling", "program": "dft", "known_error": "In our tests on 44 magnetic insulators of 3d metals, HSE06 missed the measured gap, mostly an edge of absorption, by 0.7 eV on average, and was usually too wide."}, "notes": ["Whether the gap is direct is judged in the zone of the magnetic cell, which is twice as large as the crystal's primitive cell and folds its bands.", "Excitations within a partly filled d shell can absorb light far below this gap.", "The remaining notes are on the crystal's structure and ground state.", "r²SCAN+U can choose the wrong magnetic order, or give one to a crystal that really has none."], "values": {"band_gap_eV": 5.63, "gap_type": "direct", "least_direct_gap_eV": 5.63, "sizes_of_the_largest_moments_within_atomic_spheres_μB": {"Ni": 1.77}}, "structure": {"cell": {"a": 8.641}, "sites": [["Cs", "8c", 0.25, 0.25, 0.25], ["Cd", "4a", 0, 0, 0], ["Ni", "4b", 0.5, 0.5, 0.5], ["F", "24e", 0.2624, 0, 0]], "relaxed_in": "r²SCAN+U (U = 2.4 eV on Ni)", "starting_structure": "a calculated one from the Alexandria database"}, "ground_state": {"method": "r²SCAN+U", "program": "dft", "energy_above_hull_meV_per_atom": 17, "band_gap_eV": 4.46, "magnetic_order": "antiferromagnetic"}, "run_times": {"this_property": ["HSE06 single point with band energies (20 atoms, 3×3×3 k-mesh, bands at 6 k-points, spin-polarised): 1.8 min on 16 vCPUs (Intel Xeon)."]}}